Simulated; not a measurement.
{"step": "cyclo[CH(CH3)CH2CH2CH2CH2]* → cyclo[C(CH3)CH2CH2CH2CH2]* + H*", "face": "Al₃Sc(111)", "about": "Part of a network of reactions for the thermal atomic layer deposition of Al3Sc on itself. The slab was cut from the crystal at rev-vdW-DF2's lattice (a = 4.094 Å), and is 7.3 Å thick, with its lowest 50% of atoms held and Al and Sc outermost. In rev-vdW-DF2 it had the lowest surface energy of 9 endings of 5 low-index faces that aren't polar, each in its smallest cell, at chemical potentials midway between those of the film's equilibria with its two neighbouring solids. In rev-vdW-DF2's tests of this slab with Cl, CO and an adatom, a finer k-mesh than the energies' moved an energy of adsorption by up to 0.03 eV (2.3%), a wider cell (where the site was the same) by 0.04 eV (2.8%), and more held layers by 0.11 eV (7.6%), where the percentages are of those energies' mean size.", "method": "Plane-wave PAW DFT in our DFT code. rev-vdW-DF2 made the structures and vibrations, from starts that learned potentials proposed, and r²SCAN+rVV10, optB88-vdW and RPBE are single points on those structures. optB88-vdW is close kin to rev-vdW-DF2, so their agreement shows little, and RPBE has no dispersion, so it binds large fragments too weakly. A star marks what is adsorbed. Each fragment is alone in its cell on a clean face, where a film that grows is crowded and rough. Energies are electronic, with no zero-point energy unless they say so. The slab is Al48Sc16, with its lowest 32 atoms held, in a cell of 1.16 nm² by 25 Å, with a dipole correction. Its k-mesh is 2×2 shifted for structures and 3×3 shifted for energies, which are extrapolated from a Gaussian smearing of 0.2 eV. Each energy had a search for lower electronic states. rev-vdW-DF2's also tested for a magnet, and the other methods have spin only where it found one. Wavenumbers are with the slab held still, so by the reduced mass the stretch of a bond to one of its atoms is too low, by up to about half where that atom is much the lighter. Reactants and products are each at their lowest found, and apart, from runs that aren't among those timed here. Free molecules and solids were relaxed in rev-vdW-DF2 too, in cells and meshes of their own, and each method has one cutoff for them and the slab. Atoms count as bonded within 1.22 times the sum of their covalent radii plus 0.1 Å, and hollows of different stacking aren't told apart.", "search": "The learned potential PET-MAD began 18 scans and 40 guesses with the bonds half made, and refined the lowest, which it also tried at 24 other places. Another learned potential climbed from 32 copies of the lowest tops. DFT tried 4 of the lowest paths, and a lower one may exist. Moves between sites and conformers are taken to be faster than the step. One calculator jumped between all these structures, which is the likely cause of any warning on its trajectory's energy.", "known_errors": ["Against 15 barriers of small molecules on Ru, Rh, Ir and NiAl, derived from measurements (three are those of functionals that match molecular beams, one of them RPBE), the mean absolute error was 0.41 eV (46% of the mean size) in rev-vdW-DF2, 0.50 (55%) in r²SCAN+rVV10, 0.35 (39%) in optB88-vdW and 0.16 (18%) in RPBE. On average rev-vdW-DF2 put the 7 from the gas 0.56 eV (77%) too low, the 5 splittings on the surface 0.29 eV (31%) too low and the 3 recombinations 0.28 eV (22%) too high. In rev-vdW-DF2, 29 differences between them of over 0.2 eV (0.87 on average) were 58% off, and 86% had the right sign. So rev-vdW-DF2 missed our pass mark (0.2 eV and 25%, with differences under 50% off and 85% right in sign). RPBE met it. Trends between faces are barely tested. No measured case had a halogen, a precursor or a large ligand, or was on Mo or a silicide.", "A random 162 steps were searched again on PET-MAD alone, about three times as hard and from another seed. In rev-vdW-DF2 its top was over 0.1 eV lower (about 14% of a typical barrier) in 24, and that much higher in 11. Only 10 of the lower ones were converged saddles that lead to the products, and those were at most 0.5 eV lower.", "As a test of the program alone, VASP made r²SCAN+rVV10 single points on the same structures for 1099 steps of smaller fragments without spin. Its barriers differed from our DFT code's by a mean 0.004 eV (0.6% of their mean size), and by at most 0.03."], "outcome": "The top is a saddle that was converged on DFT's forces, with a negative curvature along its mode. DFT relaxations from its two sides gave the structures before and after it. Those could stop at 0.05 eV/Å, so either may be a shelf and no true minimum.", "top_above_the_reactants_eV": {"rev-vdW-DF2": 1.17, "r²SCAN+rVV10": 1.23, "optB88-vdW": 1.24, "RPBE": 1.59, "range": "0.42 eV, 32% of their mean size (0.07 eV without RPBE)"}, "top_above_the_free_molecule_eV": {"rev-vdW-DF2": 0.62, "r²SCAN+rVV10": 0.7, "optB88-vdW": 0.59, "RPBE": 1.79, "range": "1.20 eV, 130% of their mean size (0.11 eV without RPBE)", "signs": "agree"}, "reaction_energy_eV": {"rev-vdW-DF2": 0.39, "r²SCAN+rVV10": 0.37, "optB88-vdW": 0.43, "RPBE": 0.87, "range": "0.50 eV, 97% of their mean size (0.06 eV without RPBE)", "signs": "agree"}, "rates": {"about": "By transition-state theory, at kT/h over the highest in free energy of the top and the two sides, with no tunnelling, diffusion or count of equivalent paths. Where two fragments meet, a constant is per site, and is to be multiplied by both coverages. The adsorbate's atoms vibrate harmonically on a rigid slab, with imaginary modes and those under 50 cm⁻¹ raised to that, which understates the entropy of what is loosely bound.", "°C": [200, 300, 400], "forward": {"rev-vdW-DF2_zero_point_change_to_the_top_eV": -0.23, "rev-vdW-DF2_prefactor_over_the_top_at_300_°C_per_s": "4.2e+11", "log10_rate_constant_per_s": {"rev-vdW-DF2": [1.6, 3.4, 4.6], "r²SCAN+rVV10": [1.0, 2.9, 4.2], "optB88-vdW": [0.9, 2.8, 4.1], "RPBE": [-2.9, -0.3, 1.5], "range": [4.5, 3.7, 3.1], "range_without_RPBE": [0.7, 0.6, 0.5]}}, "backward": {"rev-vdW-DF2_zero_point_change_to_the_top_eV": -0.06, "rev-vdW-DF2_prefactor_over_the_top_at_300_°C_per_s": "1.5e+13", "log10_rate_constant_per_s": {"rev-vdW-DF2": [5.4, 6.8, 7.8], "r²SCAN+rVV10": [4.6, 6.2, 7.3], "optB88-vdW": [5.2, 6.6, 7.6], "RPBE": [6.1, 7.4, 8.3], "range": [1.5, 1.2, 1.0], "range_without_RPBE": [0.8, 0.6, 0.5]}}, "from_the_gas": {"about": "Of an ideal gas that is trapped at every collision, and then either leaves or takes this step, on 15 sites a nm².", "collisions_per_site_and_s_at_10_Pa": [8800.0, 8000.0, 7400.0], "log10_chance_per_collision": {"rev-vdW-DF2": [-9.3, -8.4, -7.7], "r²SCAN+rVV10": [-10.1, -9.0, -8.2], "optB88-vdW": [-9.0, -8.1, -7.5], "RPBE": [-21.7, -18.6, -16.4], "range": [12.7, 10.5, 8.9], "range_without_RPBE": [1.1, 0.9, 0.7]}}}, "in_rev-vdW-DF2": {"apart": {"cyclo[CH(CH3)CH2CH2CH2CH2]*": "no bond to the slab", "cyclo[C(CH3)CH2CH2CH2CH2]*": "C to 1 Sc; C to 1 Al", "H*": "H to 2 Al and 1 Sc"}, "along_the_path": {"before": {"eV_against_the_top_on_the_structures_mesh": -1.19, "parting_C5–H6_Å": 1.12, "bonded": "no bond to the slab"}, "top": {"eV_against_the_top_on_the_structures_mesh": 0.0, "parting_C5–H6_Å": 1.94, "bonded": "C to 1 Sc (×2); H to 1 Al and 1 Sc; H to 1 Sc"}, "after": {"eV_against_the_top_on_the_structures_mesh": -0.65, "parting_C5–H6_Å": 3.0, "bonded": "C to 1 Al; H to 2 Al and 1 Sc; C to 1 Sc; H to 1 Sc"}}, "at_the_top": {"bonds_to_the_slab_Å": {"C5–Sc(s)": [2.61], "H6–Al(s)": [1.81], "H6–Sc(s)": [1.94], "C16–Sc(s)": [2.68], "H18–Sc(s)": [2.06]}, "own_bonds_Å": {"C1–C5": 1.51, "C5–C7": 1.53, "C7–C10": 1.53, "C10–C13": 1.53, "C5–C16": 1.48, "C13–C16": 1.54, "C16–H18": 1.2}, "bader_charge_e": -0.95, "bader_charges_e": {"C1": 0.02, "C5": -0.15, "C7": 0.03, "C10": 0.03, "C13": 0.04, "C16": -0.06}, "work_function_eV": {"clean": 4.43, "with_it": 3.88}, "d_band_centre_of_the_bonded_atoms_when_clean_eV": 1.95, "largest_move_of_a_slab_atom_Å": 0.34, "wavenumbers_cm-1": "375i 51 57 68 117 143 162 227 244 268 348 370 543 562 705 785 818 843 856 894 909 968 986 1008 1035 1082 1126 1165 1194 1208 1221 1238 1275 1289 1296 1313 1351 1404 1416 1421 1426 1431 1440 1900 2868 2880 2910 2918 2930 2943 2962 2974 2990 2993", "structure_Å": "C1 0.00 0.00 3.14; H2 -0.04 -0.06 4.25; H3 1.07 0.04 2.86; H4 -0.42 -0.93 2.74; C5 -0.75 1.22 2.68; H6 0.29 1.59 1.09; C7 -0.33 2.54 3.34; H8 0.51 3.04 2.83; H9 0.04 2.30 4.36; C10 -1.59 3.40 3.41; H11 -1.58 4.11 4.25; H12 -1.71 3.98 2.49; C13 -2.73 2.37 3.53; H14 -3.71 2.76 3.21; H15 -2.83 2.02 4.57; C16 -2.23 1.18 2.67; H17 -2.66 0.20 2.94; H18 -2.78 1.36 1.62; Sc(s) -1.35 1.16 0.14; Al(s) 1.57 1.08 -0.07"}}, "notes": ["In RPBE the reactant lies above the free molecule at this structure, so that method's rates here mean little.", "No barrier was sought between the gas and its adsorbed state."], "run_times": ["a search for a fragment's poses with the learned potential PET-MAD (82 atoms): 978 s on 16 vCPUs (AMD EPYC).", "a search for a step's saddles with the learned potential PET-MAD (82 atoms): 1,178 s on 16 vCPUs (AMD EPYC).", "rev-vdW-DF2 search for a saddle and its ends in our DFT code, with the learned potential PET-MAD choosing the steps, 2 runs (82 atoms): 592 to 615 s each on 16 vCPUs (AMD EPYC).", "rev-vdW-DF2 relaxation of a slab in our DFT code (64 atoms): 17 s on 16 vCPUs (AMD EPYC).", "rev-vdW-DF2 single point on a slab in our DFT code, with a search for lower electronic states, 3 runs (64 to 82 atoms): 14 to 252 s each on 16 vCPUs (AMD EPYC).", "r²SCAN+rVV10 single point on a slab in our DFT code, with a search for lower electronic states, 2 runs (64 to 82 atoms): 59 to 70 s each on 16 vCPUs (AMD EPYC).", "optB88-vdW single point on a slab in our DFT code, with a search for lower electronic states, 2 runs (64 to 82 atoms): 23 to 38 s each on 16 vCPUs (AMD EPYC).", "RPBE single point on a slab in our DFT code, with a search for lower electronic states, 2 runs (64 to 82 atoms): 12 to 35 s each on 16 vCPUs (AMD EPYC).", "searches for saddles and their ends with a learned potential, and not DFT (82 atoms): 18 s on one shared H100.", "rev-vdW-DF2 force constants of an adsorbate by finite differences in our DFT code, 3 runs (82 atoms): 364 to 706 s each on 16 vCPUs (AMD EPYC)."]}